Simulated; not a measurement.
{"formula": "Pd6Pt2Sn", "space_group": "C2/m", "property": "Mössbauer parameters", "of": {"nucleus": "119Sn"}, "method": {"name": "r²SCAN", "program": "dft", "known_error": "In our tests its isomer shifts missed 27 measured ones by 0.12 mm/s on average, and its splittings were typically a quarter off, and too large for tin(II)."}, "notes": ["The parameters are for atoms at rest. Velocities are for the γ ray of 23.87 keV. The splitting has the sign of eQVzz, for the excited level's tabulated quadrupole moment Q of −132 mb (Stone, IAEA, INDC(NDS)-0833, 2021).", "The isomer shift is against CaSnO₃ or SnO₂, from the density at the nucleus by a straight line that is fitted to the measured shifts of 27 sites. How well it ranks similar crystals hasn't been tested.", "Spin–orbit coupling is left out, which can move the gradients at and beside Pt and Sn. In our tests it moved some heavy elements' by next to nothing, and Bi's in Bi₂Se₃ by over half."], "values": {"sites": {"Sn": {"isomer_shift_mm_per_s": 1.3, "quadrupole_splitting_mm_per_s": 0.12, "Vzz_1e21_V_per_m2": -1.36, "asymmetry": 0.72, "Vzz_axis": "at 33° to its shortest bond (to Pd)"}}}, "structure": {"cell": {"a": 11.652, "b": 3.992, "c": 6.278, "beta": 107.89}, "sites": [["Pd", "4i", 0.1116, 0, 0.6679], ["Pd", "4i", 0.2226, 0, 0.334], ["Pd", "4i", 0.3347, 0, 0.9996], ["Pt", "4i", 0.4437, 0, 0.6616], ["Sn", "2a", 0, 0, 0]], "relaxed_in": "r²SCAN", "starting_structure": "a calculated one from the Alexandria database"}, "ground_state": {"method": "r²SCAN", "program": "dft", "energy_above_hull_meV_per_atom": 17, "magnetic_order": "none"}, "notes_on_the_results": {"notes": ["By Löwdin's projections, Sn's valence shell holds 1.30 s and 2.59 p electrons, of which the p orbital along the axis of Vzz holds 0.87 electrons, and the two across it 0.86 each on average. These counts move charge from anions to cations, so they compare only between sites with like neighbours, and to about 0.03 electron. In our tests an imbalance of under 0.2 electron followed the gradient poorly. In a few test crystals an s electron was worth about +3.6 mm/s of shift, and a p electron −0.4."]}, "run_times": {"this_property": ["r²SCAN single point with electric field gradients, 2 runs (9 atoms): 29 s (1,470 k-points) and 43 s (3,159 k-points) on 16 vCPUs (AMD EPYC).", "r²SCAN single point (9 atoms, 720 k-points): 20 s on 16 vCPUs (AMD EPYC).", "Together these used 25 vCPU-minutes."]}}